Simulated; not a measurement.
{"formula": "CuBeGaSe3", "space_group": "Cm", "property": "lattice thermal conductivity", "of": {"temperature_K": 300}, "method": {"name": "the phonons' Boltzmann equation with three-phonon, four-phonon and isotope scattering, and wave-like tunnelling between branches, on forces from r²SCAN", "program": "The DFT code, phono3py 4.13 and FourPhonon 1.3, with our own scripts for the force constants", "known_error": "In our test of r²SCAN near 300 K on 44 crystals that are bonded in three dimensions, it lay typically 13% above single crystals' measured values and 50% above polycrystals', and one in ten was off by a factor of 2."}, "notes": ["The crystal is taken as perfectly ordered, and any mixing of its elements on one kind of site, as in a solid solution, would usually lower the conductivity, and greatly if their masses differ widely.", "The conductivity is a mean over directions, for the perfect lattice as it is at 0 K, whether or not that survives to this temperature.", "The force constants were fitted to the forces in 244 randomly displaced supercells, with Born charges found by perturbation theory with r²SCAN.", "The strongest bonds set the cubic forces' share, which says little of a loosely held atom.", "The carriers' medians are weighted by the heat that each mode carries, and that of the free path needn't be the product of the other two. These medians follow whichever modes still carry the heat, so more scattering can raise them.", "Branches are counted from the lowest at each wavevector.", "The phonons' mesh has 2,210 wavevectors, and a listed mode's share of the heat is that of all its equivalent wavevectors together. The modes nearest Γ also stand for the longer waves that the mesh misses, so their shares, and those of the lowest frequencies, depend on the mesh.", "Tunnelling between branches is in the conductivity, and is left out of the shares of the heat and of the medians.", "The grains' walls are taken to scatter every phonon. The values by axis within one grain have the bulk crystal's tunnelling.", "An element's sites are numbered in the order in which the structure lists them.", "Wavevectors q are in the reciprocal axes of the conventional cell.", "The remaining notes are on the crystal's structure and ground state.", "r²SCAN puts Cu's and Ag's filled d levels too high, so such a compound's gap is typically 0.6 to 1.1 eV too narrow, and can close."], "structure": {"cell": {"a": 12.736, "b": 3.841, "c": 5.482, "beta": 115.42}, "sites": [["Cu", "2a", 0, 0, 0], ["Be", "2a", 0.3395, 0, 0.3417], ["Ga", "2a", 0.6694, 0, 0.6829], ["Se", "2a", 0.1771, 0, 0.4139], ["Se", "2a", 0.4933, 0, 0.7338], ["Se", "2a", 0.8373, 0, 0.1153]], "relaxed_in": "r²SCAN", "starting_structure": "a calculated one, made by putting other elements into a structure from the Materials Project or the Crystallography Open Database and relaxing it with the learned potential PET-OMat"}, "values": {"conductivity_W_per_m_K": 11, "conductivity_by_axis_W_per_m_K": {"a": 10, "b": 12, "c": 9.3}, "principal_conductivities_W_per_m_K": [9.3, 10, 12], "isotopically_pure_conductivity_W_per_m_K": 11, "conductivity_in_100_nm_grains_W_per_m_K": 4.5, "conductivity_by_axis_within_one_100_nm_grain_W_per_m_K": {"a": 3.8, "b": 6.0, "c": 3.5}, "frequency_below_which_heat_is_carried_in_100_nm_grains_cm-1": {"50%": 58, "90%": 129}, "percent_of_heat_by_the_lowest_three_branches_in_100_nm_grains": 71, "lattice_thermal_diffusivity_mm2_per_s": 5.8, "isochoric_heat_capacity_MJ_per_m3_K": 1.85, "heat_carriers": {"median_free_path_nm": 160, "median_speed_km_per_s": 2.5, "median_lifetime_ps": 51, "percent_of_heat_capacity_that_carries_half_the_heat": 0.57}, "frequency_below_which_heat_is_carried_cm-1": {"50%": 40, "90%": 88}, "percent_of_heat_by_frequency_cm-1": {"0 to 20": 17, "20 to 40": 34, "40 to 60": 27, "60 to 80": 11, "80 to 100": 3, "100 to 120": 3, "120 to 140": 2, "over 140": 3}, "percent_of_heat_by_branch": {"1": 36, "2": 31, "3": 19, "4": 4, "5": 2, "6": 2, "7 to 18": 6}, "modes_that_carry_the_most_heat": [{"branch": 1, "at": "q = (1/5, 0, −1/13)", "equivalent_wavevectors": 2, "frequency_cm-1": 15, "speed_km_per_s": 2.5, "lifetime_ps": 600, "percent_of_heat": 2.1}, {"branch": 1, "at": "q = (0, 1/17, 0)", "equivalent_wavevectors": 2, "frequency_cm-1": 11, "speed_km_per_s": 2.2, "lifetime_ps": 820, "percent_of_heat": 2.1}, {"branch": 2, "at": "q = (0, 1/17, 0)", "equivalent_wavevectors": 2, "frequency_cm-1": 15, "speed_km_per_s": 3.1, "lifetime_ps": 400, "percent_of_heat": 2.0}, {"branch": 3, "at": "q = (0, 1/17, 0)", "equivalent_wavevectors": 2, "frequency_cm-1": 25, "speed_km_per_s": 4.7, "lifetime_ps": 160, "percent_of_heat": 1.9}, {"branch": 1, "at": "q = (0, 0, 1/13)", "equivalent_wavevectors": 2, "frequency_cm-1": 14, "speed_km_per_s": 2.9, "lifetime_ps": 440, "percent_of_heat": 1.8}, {"branch": 3, "at": "q = (0, 0, 1/13)", "equivalent_wavevectors": 2, "frequency_cm-1": 26, "speed_km_per_s": 5.1, "lifetime_ps": 130, "percent_of_heat": 1.8}, {"branch": 1, "at": "q = (1/5, 1/17, 0)", "equivalent_wavevectors": 4, "frequency_cm-1": 22, "speed_km_per_s": 2.9, "lifetime_ps": 220, "percent_of_heat": 1.7}, {"branch": 1, "at": "q = (0, 1/17, 1/13)", "equivalent_wavevectors": 4, "frequency_cm-1": 16, "speed_km_per_s": 2.2, "lifetime_ps": 400, "percent_of_heat": 1.7}], "heat_capacity_weighted_anharmonic_linewidth_percent_of_frequency": 1.3, "cubic_forces_at_classical_thermal_displacements_percent_of_harmonic": 19, "four_phonon_percent_of_heat_carrying_phonons_scattering": 11, "tunnelling_percent_of_conductivity": 1}, "ground_state": {"method": "r²SCAN", "program": "dft", "energy_above_hull_meV_per_atom": 27, "magnetic_order": "none"}, "notes_on_the_results": {"notes": ["The direction of the lowest principal value lies 3° from c.", "The conductivity would be 13% higher without four-phonon scattering, and 1% lower in the relaxation-time approximation.", "Our own correction for the longest sound waves, which phono3py's mesh samples poorly, gives 14% of the conductivity.", "By the fitted force constants, the lowest optical mode at Γ is 70 cm⁻¹, moving the atoms mostly along b, with 43% of its kinetic energy on Se (23% on Se2 and 15% on Se1), 38% on Cu and 19% on Ga; and the lowest mode of the waves that double the cell, at the zone-boundary point q = (1, 0, 0), is 52 cm⁻¹, moving the atoms mostly along b, with 51% of its kinetic energy on Cu and 47% on Se (43% on Se2).", "A separate calculation of its harmonic spectrum, by frozen waves, found no imaginary mode at its own wavevectors."]}, "run_times": {"this_property": ["Drawing of randomly displaced supercells: 1 s on 4 vCPUs (Intel Xeon).", "r²SCAN single point, 240 runs: from 14 s (18 atoms, 12 k-points) to 47 s (30 atoms, 15 k-points) on 4 vCPUs (AMD EPYC), summing to 1.7 h.", "r²SCAN single point, 8 runs: from 11 s (18 atoms, 48 k-points) to 21 s (30 atoms, 36 k-points) on 16 vCPUs (AMD EPYC), summing to 2.0 min.", "r²SCAN DFPT permittivity and Born charges with their ground state (6 atoms, 192 k-points, 1,296-point k-mesh for the density and further k-points of its own for the field's response): 89 s on 16 vCPUs (AMD EPYC).", "phono3py and FourPhonon, phonon Boltzmann transport with three-phonon scattering and randomly sampled four-phonon processes, after a fit of force constants to given forces (6 atoms, 2,210 three-phonon q-points): 5.9 min on 16 vCPUs (AMD EPYC).", "Together these used 9.5 vCPU-hours."]}}